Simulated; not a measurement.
{"material": "RuO₂ on ZnO(0001)", "family": "contacts to zinc oxide and gallium oxide", "design": {"semiconductor": "ZnO", "face": "(0001)", "contact": "RuO2"}, "name": "RuO₂ on ZnO(0001)", "semiconductor": "ZnO", "semiconductor_face": "(0001)", "contact": "RuO2", "contact_structure": "rutile type", "contact_space_group": "P4_2/mnm", "spin": "none, so any magnetic order is left out", "terminating_element": null, "segregated_element": null, "method": "Periodic cells of alternating semiconductor and contact, each with two interfaces and its own orientation of the contact, which takes the strain. The learned potential PET-MAD chose each cell's endings and arrangement. Our DFT code then relaxed all but the semiconductor's middle in r²SCAN (PAW, 480 eV). A barrier joins r²SCAN's Fermi level to the bulk's HSE06 band edges through the electrostatic potential in that middle, with spin–orbit coupling in the valence edge. It is the named face's, and the interface energy is the mean of that face's and the opposite one's. The interface energy is against the bulk semiconductor and the strained contact, whose strain energy is the learned potential's, at the chemical potentials given, which are in the middle of any range that is left free, and against the pure element for any added atoms. That with no reservoir has each cell at the potentials that favour it least, of those that the two crystals allow. A relaxation has settled once its forces are under 0.12 eV/Å and the next step promises under 0.03 eV, or once they are under 0.35 eV/Å and two steps have gained under 0.03 eV.", "check_against_measurements": {"summary": "This method failed its comparison with measurements on such contacts. Against published electron barriers of 28 contacts on ZnO and β-Ga₂O₃, it was 0.57 eV off (root mean square), and 0.28 eV too low on average. The difference between two contacts was 0.75 eV off, which is worse than the 0.25 eV of predicting none, as it makes barriers vary with the metal far more than measured ones do. Compounds and interface energies are unchecked. That comparison came before the search was made to favour stoichiometric faces, and a rerun of most of its cases was still worse than predicting none. The calculated gaps of ZnO and β-Ga₂O₃ are only 2.50 and 4.19 eV, against a measured 3.35 (as quoted in Allen's thesis, University of Canterbury, 2008) and 4.88 (as quoted by Mock et al., Physical Review B 96, 245205, 2017), so hole barriers are probably too low. So these values are this method's, and aren't known to be a real contact's.", "properties": {}}, "notes": ["with one cell, the barrier is that of the arrangement found, and another search could give a different one", "on this polar face the barrier is rough, as the potential's slope in the semiconductor's middle is followed in a straight line to the face", "every interface is clean and at 0 K; the search lets the outer 3 to 4 Å of each crystal mix, which for a reactive metal can take up most or all of the contact, as that may be only 11 Å thick", "the search is short and can miss the lowest arrangement, and the barriers have no image lowering or band bending", "the k-mesh is shifted to leave out the zone's centre, so states at a band's very edge aren't sampled; a negative barrier means that the Fermi level lies in the band, and its size is rough", "VASP supplied the band edges' small steps from the k-mesh to the true extrema, and the spin–orbit shift", "the search could add or remove outer atoms, so the element that meets the contact needn't be the one that usually ends this face"], "electron_barrier_eV": 0.87, "hole_barrier_eV": 1.63, "hse06_band_gap_eV": 2.5, "interface_energy_J_per_m2": 1.68, "interface_energy_with_no_reservoir_J_per_m2": 2.08, "values_are": "means over the cells", "cells_without_a_result": 0, "barrier_standard_error_eV": 0.27, "barrier_standard_error_is": "from the 0.27 eV by which such a contact's cells usually scatter", "chemical_potentials_against_the_elements_eV": {"Zn": -2.39, "O": -0.89, "Ru": -1.77}, "cells": [{"contact_face": "(101)", "contact_strains_percent": [2.9, -3.6], "area_angstrom2": 72.7, "formula": "O136Ru30Zn72", "electron_barrier_eV": 0.87, "hole_barrier_eV": 1.63, "interface_energy_J_per_m2": 1.68, "rough_electron_barrier_at_the_opposite_face_eV": 1.72, "k_mesh": [6, 2, 1], "largest_force_eV_per_angstrom": 0.107, "relaxation_settled": true, "thickest_mixed_layer_angstrom": 0.0, "contact_atoms": 94, "contact_atoms_over_3.6_angstrom_from_the_semiconductors": 60, "structure_from_the_learned_potential": {"lattice_angstrom": [[0.0, 5.61, 0.0], [-12.955, 0.0, 0.0], [-5.939, 1.999, 36.777]], "species": ["O", "O", "O", "O", "O", "O", "O", "O", "O", "O", "O", "O", "Ru", "Ru", "Ru", "Ru", "Ru", "Ru", "O", "O", "O", "O", "O", "O", "O", "O", "O", "O", "Zn", "Zn", "Zn", "Zn", "Zn", "Zn", "O", "O", "Zn", "Zn", "O", "O", "O", "O", "O", "O", "Zn", "Zn", "O", "O", "O", "O", "Zn", "Zn", "Zn", "Zn", "Zn", "Zn", "O", "O", "O", "O", "O", "O", "O", "O", "Zn", "Zn", "Zn", "Zn", "Zn", "Zn", "Zn", "Zn", "O", "O", "O", "O", "O", "O", "O", "O", "Zn", "Zn", "Zn", "Zn", "Zn", "Zn", "Zn", "Zn", "O", "O", "O", "O", "O", "O", "O", "O", "Zn", "Zn", "Zn", "Zn", "Zn", "Zn", "Zn", "Zn", "O", "O", "O", "O", "O", "O", "O", "O", "Zn", "Zn", "Zn", "Zn", "Zn", "Zn", "Zn", "Zn", "O", "O", "O", "O", "O", "O", "O", "O", "Zn", "Zn", "Zn", "Zn", "Zn", "Zn", "Zn", "Zn", "O", "O", "O", "O", "O", "O", "O", "O", "Zn", "Zn", "Zn", "Zn", "Zn", "Zn", "Zn", "Zn", "O", "O", "O", "O", "O", "O", "O", "O", "Zn", "Zn", "Zn", "Zn", "Zn", "Zn", "Zn", "Zn", "O", "O", "O", "O", "O", "O", "O", "O", "O", "O", "Ru", "Ru", "Ru", "Ru", "Ru", "Ru", "O", "O", "O", "O", "O", "O", "O", "O", "O", "O", "O", "O", "Ru", "Ru", "Ru", "Ru", "Ru", "Ru", "O", "O", "O", "O", "O", "O", "O", "O", "O", "O", "O", "O", "Ru", "Ru", "Ru", "Ru", "Ru", "Ru", "O", "O", "O", "O", "O", "O", "O", "O", "O", "O", "O", "O", "Ru", "Ru", "Ru", "Ru", "Ru", "Ru"], "cartesian_positions_angstrom": [[-12.99, 5.525, -14.675], [-8.065, 2.721, -14.676], [-8.635, 5.521, -14.7], [-12.42, 2.716, -14.699], [-4.294, 5.493, -14.5], [-3.803, 2.692, -14.502], [-6.462, 1.209, -13.551], [-2.077, 1.209, -13.546], [-6.021, 4.01, -13.543], [-1.64, 4.015, -13.549], [-10.792, 1.188, -13.71], [-10.262, 3.993, -13.709], [-0.639, 5.653, -12.795], [-7.457, 2.849, -12.793], [-9.454, 5.655, -12.915], [-11.596, 2.849, -12.914], [-2.977, 2.833, -12.693], [-5.12, 5.638, -12.693], [-8.749, 1.636, -12.334], [-12.309, 4.436, -12.334], [-12.836, 1.651, -12.29], [-8.221, 4.454, -12.291], [-4.187, 1.528, -12.111], [-3.917, 4.331, -12.106], [-1.891, 2.804, -10.9], [-6.208, 5.608, -10.901], [-11.175, 2.83, -10.842], [-9.874, 5.633, -10.839], [-0.056, 1.92, -10.246], [-8.04, 4.725, -10.247], [-9.52, 1.938, -10.291], [-11.532, 4.743, -10.287], [-1.807, 4.499, -9.938], [-6.287, 1.693, -9.939], [-7.646, 2.823, -10.629], [-0.444, 5.627, -10.624], [-4.94, 4.632, -9.79], [-3.153, 1.828, -9.784], [-3.318, 5.588, -9.806], [-4.776, 2.782, -9.796], [-8.143, 4.714, -8.278], [-12.91, 1.911, -8.278], [-9.696, 1.916, -8.294], [-11.358, 4.722, -8.292], [-8.123, 2.855, -7.564], [-12.931, 0.052, -7.565], [-1.53, 4.592, -7.965], [-6.569, 1.786, -7.967], [-4.986, 4.684, -7.776], [-3.11, 1.875, -7.771], [-3.235, 5.545, -7.508], [-4.866, 2.742, -7.513], [-9.757, 0.056, -7.648], [-11.296, 2.861, -7.646], [-6.619, 5.575, -7.344], [-1.482, 2.772, -7.343], [-9.738, 0.016, -5.631], [-11.313, 2.822, -5.631], [-6.54, -0.002, -5.39], [-8.136, 2.83, -5.564], [-3.222, -0.025, -5.473], [-4.875, 2.78, -5.477], [0.04, 0.026, -5.563], [-1.557, 2.804, -5.389], [-11.327, 4.67, -4.941], [0.069, 1.868, -4.897], [-8.166, 4.672, -4.898], [-9.724, 1.865, -4.94], [-4.859, 4.661, -4.937], [-6.504, 1.897, -4.915], [-1.592, 4.703, -4.914], [-3.238, 1.857, -4.938], [-11.336, 4.675, -2.929], [0.0, 1.87, -2.929], [-8.097, 4.675, -2.929], [-9.716, 1.87, -2.929], [-4.858, 4.675, -2.929], [-6.478, 1.87, -2.929], [-1.619, 4.675, -2.929], [-3.239, 1.87, -2.929], [-9.716, 0.0, -2.296], [-11.336, 2.805, -2.296], [-6.478, 0.0, -2.296], [-8.097, 2.805, -2.296], [-3.239, 0.0, -2.296], [-4.858, 2.805, -2.296], [0.0, 0.0, -2.296], [-1.619, 2.805, -2.296], [-9.716, 0.0, -0.316], [-11.336, 2.805, -0.316], [-6.478, 0.0, -0.316], [-8.097, 2.805, -0.316], [-3.239, 0.0, -0.316], [-4.858, 2.805, -0.316], [0.0, 0.0, -0.316], [-1.619, 2.805, -0.316], [-11.336, 4.675, 0.316], [0.0, 1.87, 0.316], [-8.097, 4.675, 0.316], [-9.716, 1.87, 0.316], [-4.858, 4.675, 0.316], [-6.478, 1.87, 0.316], [-1.619, 4.675, 0.316], [-3.239, 1.87, 0.316], [-11.336, 4.675, 2.296], [0.0, 1.87, 2.296], [-8.097, 4.675, 2.296], [-9.716, 1.87, 2.296], [-4.858, 4.675, 2.296], [-6.478, 1.87, 2.296], [-1.619, 4.675, 2.296], [-3.239, 1.87, 2.296], [-9.716, 0.0, 2.929], [-11.336, 2.805, 2.929], [-6.478, 0.0, 2.929], [-8.097, 2.805, 2.929], [-3.239, 0.0, 2.929], [-4.858, 2.805, 2.929], [0.0, 0.0, 2.929], [-1.619, 2.805, 2.929], [-9.725, 0.01, 4.9], [-11.336, 2.8, 4.912], [-6.491, -0.006, 4.898], [-8.111, 2.805, 4.904], [-3.225, -0.0, 4.905], [-4.845, 2.799, 4.899], [-0.0, -0.005, 4.912], [-1.611, 2.815, 4.9], [-11.33, 4.671, 5.545], [-0.008, 1.866, 5.546], [-8.119, 4.675, 5.538], [-9.722, 1.865, 5.57], [-4.857, 4.677, 5.507], [-6.48, 1.872, 5.507], [-1.615, 4.67, 5.572], [-3.217, 1.869, 5.537], [-6.463, 1.883, 7.469], [-4.872, 4.688, 7.47], [-8.145, 4.678, 7.505], [-11.304, 4.661, 7.516], [-3.189, 1.871, 7.506], [-0.032, 1.856, 7.517], [-9.715, 1.862, 7.55], [-1.62, 4.666, 7.553], [-4.83, 2.808, 8.083], [-6.507, 0.004, 8.084], [-11.37, 2.789, 8.147], [-12.922, 5.594, 8.15], [-8.07, 2.81, 8.137], [-3.267, 0.004, 8.139], [-9.727, 0.004, 8.237], [-1.61, 2.807, 8.24], [-4.726, 2.806, 10.015], [-6.608, 0.004, 10.016], [-11.456, 2.71, 10.091], [-12.834, 5.516, 10.094], [-7.993, 2.808, 10.101], [-3.343, 0.0, 10.104], [-9.74, 0.071, 10.252], [-1.596, 2.874, 10.257], [-1.635, 4.776, 10.704], [-9.7, 1.972, 10.706], [-4.984, 4.712, 10.735], [-6.352, 1.909, 10.737], [-8.132, 4.653, 10.843], [-3.206, 1.846, 10.848], [-11.286, 4.525, 10.875], [-0.048, 1.722, 10.877], [-9.851, 3.46, 12.03], [-1.495, 0.652, 12.034], [-5.724, 3.497, 12.195], [-5.628, 0.695, 12.206], [-3.588, 1.954, 12.879], [-7.768, 4.766, 12.878], [-12.241, 1.932, 12.896], [-12.053, 4.736, 12.899], [-7.985, 1.894, 12.994], [-3.375, 4.696, 13.002], [-6.742, 0.623, 13.625], [-4.617, 3.422, 13.624], [-8.892, 3.398, 13.638], [-2.457, 0.585, 13.638], [-0.179, 3.411, 13.722], [-11.158, 0.609, 13.727], [-9.842, 4.997, 14.5], [-1.502, 2.184, 14.49], [-10.16, 2.177, 14.52], [-1.178, 4.979, 14.514], [-5.825, 2.154, 14.54], [-5.54, 4.952, 14.535], [-12.33, 3.585, 15.457], [-3.729, 3.553, 15.443], [-8.033, 3.578, 15.436], [-11.952, 0.785, 15.46], [-3.322, 0.753, 15.434], [-7.635, 0.764, 15.442], [-0.281, 5.159, 16.25], [-4.61, 5.136, 16.249], [-8.921, 5.165, 16.244], [-2.429, 2.342, 16.228], [-6.762, 2.344, 16.255], [-11.044, 2.361, 16.261], [-1.127, 1.144, 17.054], [-5.482, 1.118, 17.051], [-9.791, 1.14, 17.078], [-1.552, 3.934, 17.043], [-5.901, 3.934, 17.066], [-10.186, 3.946, 17.078], [-12.339, 5.326, 18.022], [-3.732, 5.3, 18.007], [-8.074, 5.331, 18.027], [-11.908, 2.531, 18.037], [-3.291, 2.494, 18.004], [-7.648, 2.515, 18.02], [-0.243, 1.315, 18.816], [-4.61, 1.292, 18.798], [-8.935, 1.317, 18.854], [-2.416, 4.095, 18.798], [-6.787, 4.115, 18.818], [-11.048, 4.126, 18.854], [-1.093, 2.919, 19.609], [-5.472, 2.904, 19.569], [-9.775, 2.914, 19.68], [-1.556, 0.1, 19.567], [-5.933, 0.111, 19.609], [-10.204, 0.108, 19.683], [-12.353, 1.457, 20.615], [-3.754, 1.452, 20.556], [-8.1, 1.469, 20.634], [-11.88, 4.273, 20.636], [-3.27, 4.256, 20.557], [-7.629, 4.262, 20.615], [-0.239, 3.074, 21.394], [-4.619, 3.069, 21.322], [-8.916, 3.07, 21.475], [-2.407, 0.264, 21.322], [-6.786, 0.268, 21.394], [-11.066, 0.265, 21.477]]}, "structure_relaxed_in_r2scan": {"lattice_angstrom": [[0.0, 5.61, 0.0], [-12.955, 0.0, 0.0], [-5.943, 2.001, 36.816]], "species": ["O", "O", "O", "O", "O", "O", "O", "O", "O", "O", "O", "O", "Ru", "Ru", "Ru", "Ru", "Ru", "Ru", "O", "O", "O", "O", "O", "O", "O", "O", "O", "O", "Zn", "Zn", "Zn", "Zn", "Zn", "Zn", "O", "O", "Zn", "Zn", "O", "O", "O", "O", "O", "O", "Zn", "Zn", "O", "O", "O", "O", "Zn", "Zn", "Zn", "Zn", "Zn", "Zn", "O", "O", "O", "O", "O", "O", "O", "O", "Zn", "Zn", "Zn", "Zn", "Zn", "Zn", "Zn", "Zn", "O", "O", "O", "O", "O", "O", "O", "O", "Zn", "Zn", "Zn", "Zn", "Zn", "Zn", "Zn", "Zn", "O", "O", "O", "O", "O", "O", "O", "O", "Zn", "Zn", "Zn", "Zn", "Zn", "Zn", "Zn", "Zn", "O", "O", "O", "O", "O", "O", "O", "O", "Zn", "Zn", "Zn", "Zn", "Zn", "Zn", "Zn", "Zn", "O", "O", "O", "O", "O", "O", "O", "O", "Zn", "Zn", "Zn", "Zn", "Zn", "Zn", "Zn", "Zn", "O", "O", "O", "O", "O", "O", "O", "O", "Zn", "Zn", "Zn", "Zn", "Zn", "Zn", "Zn", "Zn", "O", "O", "O", "O", "O", "O", "O", "O", "Zn", "Zn", "Zn", "Zn", "Zn", "Zn", "Zn", "Zn", "O", "O", "O", "O", "O", "O", "O", "O", "O", "O", "Ru", "Ru", "Ru", "Ru", "Ru", "Ru", "O", "O", "O", "O", "O", "O", "O", "O", "O", "O", "O", "O", "Ru", "Ru", "Ru", "Ru", "Ru", "Ru", "O", "O", "O", "O", "O", "O", "O", "O", "O", "O", "O", "O", "Ru", "Ru", "Ru", "Ru", "Ru", "Ru", "O", "O", "O", "O", "O", "O", "O", "O", "O", "O", "O", "O", "Ru", "Ru", "Ru", "Ru", "Ru", "Ru"], "cartesian_positions_angstrom": [[-12.974, 5.534, -14.73], [-8.078, 2.729, -14.732], [-8.625, 5.513, -14.724], [-12.426, 2.711, -14.724], [-4.295, 5.494, -14.58], [-3.802, 2.688, -14.579], [-6.418, 1.207, -13.649], [-2.064, 1.21, -13.614], [-6.035, 4.011, -13.616], [-1.677, 4.016, -13.649], [-10.792, 1.243, -13.738], [-10.259, 4.049, -13.737], [-0.651, 5.702, -12.862], [-7.446, 2.898, -12.859], [-9.456, 5.682, -12.948], [-11.596, 2.878, -12.947], [-2.957, 2.876, -12.746], [-5.139, 5.681, -12.744], [-8.644, 1.628, -12.488], [-12.401, 4.436, -12.481], [-12.879, 1.682, -12.288], [-8.172, 4.486, -12.285], [-4.187, 1.558, -12.222], [-3.912, 4.362, -12.224], [-1.936, 2.811, -10.982], [-6.16, 5.616, -10.982], [-11.166, 2.853, -10.894], [-9.888, 5.659, -10.895], [-0.024, 1.892, -10.245], [-8.075, 4.695, -10.244], [-9.562, 1.93, -10.239], [-11.494, 4.736, -10.242], [-1.762, 4.493, -9.958], [-6.336, 1.688, -9.958], [-7.766, 2.778, -10.592], [-0.335, 5.586, -10.593], [-4.906, 4.625, -9.824], [-3.192, 1.82, -9.825], [-3.284, 5.578, -10.004], [-4.814, 2.773, -10.001], [-8.127, 4.716, -8.284], [-12.926, 1.912, -8.284], [-9.712, 1.904, -8.258], [-11.341, 4.709, -8.26], [-8.117, 2.845, -7.565], [-12.936, 0.041, -7.565], [-1.558, 4.588, -7.988], [-6.54, 1.783, -7.987], [-4.952, 4.667, -7.846], [-3.145, 1.862, -7.847], [-3.225, 5.54, -7.482], [-4.872, 2.735, -7.482], [-9.741, 0.044, -7.6], [-11.312, 2.849, -7.6], [-6.588, 5.565, -7.354], [-1.509, 2.76, -7.354], [-9.733, 0.009, -5.61], [-11.32, 2.814, -5.61], [-6.53, -0.013, -5.412], [-8.131, 2.821, -5.574], [-3.225, -0.027, -5.477], [-4.873, 2.778, -5.477], [0.034, 0.016, -5.575], [-1.568, 2.792, -5.412], [-11.331, 4.669, -4.925], [0.06, 1.857, -4.888], [-8.157, 4.662, -4.888], [-9.722, 1.864, -4.925], [-4.858, 4.658, -4.912], [-6.507, 1.887, -4.905], [-1.59, 4.692, -4.905], [-3.239, 1.853, -4.912], [-11.336, 4.675, -2.929], [0.0, 1.87, -2.929], [-8.097, 4.675, -2.929], [-9.716, 1.87, -2.929], [-4.858, 4.675, -2.929], [-6.478, 1.87, -2.929], [-1.619, 4.675, -2.929], [-3.239, 1.87, -2.929], [-9.716, 0.0, -2.296], [-11.336, 2.805, -2.296], [-6.478, 0.0, -2.296], [-8.097, 2.805, -2.296], [-3.239, 0.0, -2.296], [-4.858, 2.805, -2.296], [0.0, 0.0, -2.296], [-1.619, 2.805, -2.296], [-9.716, 0.0, -0.316], [-11.336, 2.805, -0.316], [-6.478, 0.0, -0.316], [-8.097, 2.805, -0.316], [-3.239, 0.0, -0.316], [-4.858, 2.805, -0.316], [0.0, 0.0, -0.316], [-1.619, 2.805, -0.316], [-11.336, 4.675, 0.316], [0.0, 1.87, 0.316], [-8.097, 4.675, 0.316], [-9.716, 1.87, 0.316], [-4.858, 4.675, 0.316], [-6.478, 1.87, 0.316], [-1.619, 4.675, 0.316], [-3.239, 1.87, 0.316], [-11.336, 4.675, 2.296], [0.0, 1.87, 2.296], [-8.097, 4.675, 2.296], [-9.716, 1.87, 2.296], [-4.858, 4.675, 2.296], [-6.478, 1.87, 2.296], [-1.619, 4.675, 2.296], [-3.239, 1.87, 2.296], [-9.716, 0.0, 2.929], [-11.336, 2.805, 2.929], [-6.478, 0.0, 2.929], [-8.097, 2.805, 2.929], [-3.239, 0.0, 2.929], [-4.858, 2.805, 2.929], [0.0, 0.0, 2.929], [-1.619, 2.805, 2.929], [-9.726, 0.013, 4.905], [-11.335, 2.801, 4.92], [-6.492, -0.006, 4.908], [-8.112, 2.805, 4.912], [-3.225, -0.0, 4.913], [-4.844, 2.798, 4.909], [-0.002, -0.004, 4.92], [-1.611, 2.818, 4.906], [-11.329, 4.675, 5.536], [-0.007, 1.87, 5.536], [-8.124, 4.676, 5.528], [-9.723, 1.866, 5.568], [-4.856, 4.68, 5.496], [-6.481, 1.875, 5.496], [-1.614, 4.671, 5.568], [-3.212, 1.871, 5.528], [-6.466, 1.891, 7.472], [-4.872, 4.695, 7.473], [-8.155, 4.682, 7.508], [-11.304, 4.674, 7.516], [-3.183, 1.876, 7.509], [-0.034, 1.868, 7.516], [-9.716, 1.868, 7.56], [-1.621, 4.672, 7.562], [-4.822, 2.812, 8.052], [-6.516, 0.008, 8.051], [-11.373, 2.803, 8.133], [-12.919, 5.608, 8.134], [-8.074, 2.817, 8.127], [-3.264, 0.012, 8.127], [-9.733, 0.01, 8.241], [-1.604, 2.814, 8.241], [-4.728, 2.81, 9.997], [-6.611, 0.006, 9.996], [-11.456, 2.738, 10.086], [-12.838, 5.543, 10.087], [-7.991, 2.812, 10.109], [-3.349, 0.005, 10.11], [-9.745, 0.084, 10.268], [-1.595, 2.888, 10.27], [-1.626, 4.801, 10.659], [-9.712, 1.998, 10.662], [-4.994, 4.703, 10.684], [-6.348, 1.9, 10.687], [-8.135, 4.669, 10.832], [-3.205, 1.863, 10.834], [-11.306, 4.545, 10.884], [-0.031, 1.741, 10.883], [-9.838, 3.475, 12.042], [-1.506, 0.669, 12.042], [-5.722, 3.489, 12.187], [-5.628, 0.684, 12.19], [-3.575, 1.963, 12.899], [-7.779, 4.779, 12.895], [-12.242, 1.894, 12.891], [-12.05, 4.701, 12.896], [-7.954, 1.89, 13.038], [-3.392, 4.685, 13.047], [-6.737, 0.585, 13.598], [-4.615, 3.384, 13.598], [-8.91, 3.361, 13.653], [-2.435, 0.547, 13.651], [-0.176, 3.374, 13.72], [-11.159, 0.572, 13.723], [-9.854, 4.945, 14.499], [-1.491, 2.138, 14.489], [-10.15, 2.149, 14.505], [-1.184, 4.952, 14.502], [-5.809, 2.13, 14.528], [-5.549, 4.933, 14.523], [-12.319, 3.587, 15.451], [-3.736, 3.551, 15.451], [-8.025, 3.583, 15.426], [-11.961, 0.785, 15.454], [-3.321, 0.758, 15.426], [-7.628, 0.762, 15.446], [-0.284, 5.154, 16.241], [-4.615, 5.133, 16.23], [-8.913, 5.16, 16.235], [-2.434, 2.34, 16.222], [-6.751, 2.338, 16.234], [-11.042, 2.356, 16.248], [-1.137, 1.151, 17.052], [-5.484, 1.12, 17.05], [-9.802, 1.137, 17.07], [-1.546, 3.937, 17.036], [-5.893, 3.934, 17.063], [-10.174, 3.949, 17.073], [-12.335, 5.326, 18.007], [-3.723, 5.299, 17.987], [-8.052, 5.332, 18.008], [-11.922, 2.532, 18.018], [-3.303, 2.494, 17.992], [-7.654, 2.516, 17.993], [-0.246, 1.316, 18.808], [-4.605, 1.291, 18.794], [-8.928, 1.321, 18.832], [-2.419, 4.1, 18.789], [-6.783, 4.111, 18.81], [-11.055, 4.13, 18.834], [-1.111, 2.923, 19.608], [-5.475, 2.906, 19.568], [-9.786, 2.916, 19.663], [-1.556, 0.109, 19.563], [-5.916, 0.11, 19.609], [-10.193, 0.113, 19.666], [-12.348, 1.458, 20.595], [-3.739, 1.456, 20.546], [-8.08, 1.472, 20.599], [-11.9, 4.277, 20.6], [-3.286, 4.263, 20.545], [-7.639, 4.261, 20.597], [-0.235, 3.074, 21.384], [-4.609, 3.079, 21.325], [-8.921, 3.072, 21.449], [-2.416, 0.275, 21.324], [-6.793, 0.269, 21.384], [-11.062, 0.267, 21.45]]}}], "notes_on_the_results": {"notes": ["the search could add or remove atoms at the chemical potentials given, as if from a reservoir, and the interface energy includes what that gained; had the two crystals been their only source, with pure elements left over, the same cells would give 2.08 J/m², or less if those elements reacted in turn"]}, "run_times": ["structure search with the learned potential PET-MAD (238 atoms): 1,091 s on 16 vCPUs (AMD EPYC).", "r²SCAN relaxation in our DFT code (238 atoms): 794 s on 16 vCPUs (Intel Xeon).", "r²SCAN single point in our DFT code (238 atoms): 1,653 s on 16 vCPUs (AMD EPYC)."]}